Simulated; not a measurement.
{"series": "Ions by the loss of F from RuF₃₋ₙClₙ, in the gas", "what_changes": "the number of F ligands that Cl replaces, n", "about": "These values are gathered from the members' own records, and the series may have further members that aren't given here. A pair of members is compared in the methods that have both. The methods disagree on it if two put it in opposite orders, each by more than any stated margin, and it's otherwise too close to tell if one is within that margin. Signs are counted likewise. A percentage is null where the mean size is within the margin. Agreement between methods doesn't show that they're right.", "quantities": [{"quantity": "the threshold at 0 K of dissociative attachment, with the electron on what is lost, in eV", "methods_and_checks": ["A threshold is the least energy that an electron has to bring for the parts at rest, with no barrier or resonance calculated, and a negative one means that the step gives out energy. Single points in PySCF, in a triple-zeta basis with diffuse functions (quadruple zeta for CCSD(T)), on ωB97X-D3(BJ) structures, with a shared spin–orbit shift and, unless the value is vertical, zero-point energy. A member may never have been made. Each ion has the lowest form that any start reached. Other isomers weren't searched for, and may lie lower. Thresholds of attachment aren't checked against measurements."], "members": [{"member": "e⁻ + RuF3 → RuF2 + F⁻", "ωB97M-V": -0.14, "PBE0-D3(BJ)": -0.05, "r²SCAN-D4": 0.2, "B2GP-PLYP-D3(BJ)": -0.25, "CCSD(T)": -0.24}, {"member": "e⁻ + RuF2Cl → RuFCl + F⁻", "ωB97M-V": 0.02, "PBE0-D3(BJ)": 0.14, "r²SCAN-D4": 0.41, "B2GP-PLYP-D3(BJ)": -0.02, "CCSD(T)": -0.02}, {"member": "e⁻ + RuFCl2 → RuCl2 + F⁻", "note": "In B2GP-PLYP-D3(BJ), RuFCl2 slid away from the electronic state that it started in.", "ωB97M-V": -0.08, "PBE0-D3(BJ)": 0.05, "r²SCAN-D4": 0.41, "B2GP-PLYP-D3(BJ)": -0.12, "CCSD(T)": -0.08}], "agreement": {"margin": 0.05, "all methods": {"on_each_member's_sign": {"agree": 0, "disagree": 2, "too_close_to_tell": 1}, "on_each_pair's_order": {"agree": 2, "disagree": 0, "too_close_to_tell": 1}}, "PBE0-D3(BJ) against ωB97M-V": {"on_each_member's_sign": {"agree": 0, "disagree": 0, "too_close_to_tell": 3}, "on_each_pair's_order": {"agree": 3, "disagree": 0}, "mean_difference": 0.113, "mean_absolute_difference_as_percent_of_the_mean_size": 141.7, "mean_absolute_difference_in_changes_between_members_as_percent_of_their_mean_size": 25.0}, "r²SCAN-D4 against ωB97M-V": {"on_each_member's_sign": {"agree": 0, "disagree": 2, "too_close_to_tell": 1}, "on_each_pair's_order": {"agree": 2, "disagree": 0, "too_close_to_tell": 1}, "mean_difference": 0.407, "mean_absolute_difference_as_percent_of_the_mean_size": 508.3, "mean_absolute_difference_in_changes_between_members_as_percent_of_their_mean_size": 93.7}, "B2GP-PLYP-D3(BJ) against ωB97M-V": {"on_each_member's_sign": {"agree": 2, "disagree": 0, "too_close_to_tell": 1}, "on_each_pair's_order": {"agree": 3, "disagree": 0}, "mean_difference": -0.0633, "mean_absolute_difference_as_percent_of_the_mean_size": 79.2, "mean_absolute_difference_in_changes_between_members_as_percent_of_their_mean_size": 43.7}, "CCSD(T) against ωB97M-V": {"on_each_member's_sign": {"agree": 2, "disagree": 0, "too_close_to_tell": 1}, "on_each_pair's_order": {"agree": 3, "disagree": 0}, "mean_difference": -0.0467, "mean_absolute_difference_as_percent_of_the_mean_size": 58.3, "mean_absolute_difference_in_changes_between_members_as_percent_of_their_mean_size": 62.5}}}, {"quantity": "the threshold at 0 K of dissociative ionisation, in eV", "methods_and_checks": ["A threshold is the least energy that an electron has to bring for the parts at rest, with no barrier or resonance calculated, and a negative one means that the step gives out energy. Single points in PySCF, in a triple-zeta basis with diffuse functions (quadruple zeta for CCSD(T)), on ωB97X-D3(BJ) structures, with a shared spin–orbit shift and, unless the value is vertical, zero-point energy. A member may never have been made. Each ion has the lowest form that any start reached. Other isomers weren't searched for, and may lie lower. The check that follows covers only the members that are marked as within it. On 16 measured thresholds of dissociative ionisation (of halomethanes, three hydrides and three carbonyls), ωB97M-V is off by a mean of 0.25 eV (2.1%), which passes the limit of 3% that was set beforehand, as do its trends."], "members": [{"member": "e⁻ + RuF3 → RuF2⁺ + F + 2 e⁻", "ωB97M-V": 13.48, "PBE0-D3(BJ)": 13.48, "r²SCAN-D4": 13.7, "B2GP-PLYP-D3(BJ)": 13.51, "CCSD(T)": 13.6}, {"member": "e⁻ + RuF2Cl → RuFCl⁺ + F + 2 e⁻", "ωB97M-V": 13.46, "PBE0-D3(BJ)": 13.38, "r²SCAN-D4": 13.49, "B2GP-PLYP-D3(BJ)": 13.39, "CCSD(T)": 13.48}, {"member": "e⁻ + RuFCl2 → RuCl2⁺ + F + 2 e⁻", "note": "In B2GP-PLYP-D3(BJ), RuFCl2 slid away from the electronic state that it started in.", "ωB97M-V": 13.03, "PBE0-D3(BJ)": 12.92, "r²SCAN-D4": 13.13, "B2GP-PLYP-D3(BJ)": 12.88, "CCSD(T)": 13.04}], "agreement": {"margin": 0.05, "all methods": {"on_each_member's_sign": {"agree": 3, "disagree": 0}, "on_each_pair's_order": {"agree": 2, "disagree": 0, "too_close_to_tell": 1}}, "PBE0-D3(BJ) against ωB97M-V": {"on_each_member's_sign": {"agree": 3, "disagree": 0}, "on_each_pair's_order": {"agree": 2, "disagree": 0, "too_close_to_tell": 1}, "mean_difference": -0.0633, "mean_absolute_difference_as_percent_of_the_mean_size": 0.5, "mean_absolute_difference_in_changes_between_members_as_percent_of_their_mean_size": 24.4}, "r²SCAN-D4 against ωB97M-V": {"on_each_member's_sign": {"agree": 3, "disagree": 0}, "on_each_pair's_order": {"agree": 2, "disagree": 0, "too_close_to_tell": 1}, "mean_difference": 0.117, "mean_absolute_difference_as_percent_of_the_mean_size": 0.9, "mean_absolute_difference_in_changes_between_members_as_percent_of_their_mean_size": 42.2}, "B2GP-PLYP-D3(BJ) against ωB97M-V": {"on_each_member's_sign": {"agree": 3, "disagree": 0}, "on_each_pair's_order": {"agree": 2, "disagree": 0, "too_close_to_tell": 1}, "mean_difference": -0.0633, "mean_absolute_difference_as_percent_of_the_mean_size": 0.6, "mean_absolute_difference_in_changes_between_members_as_percent_of_their_mean_size": 40.0}, "CCSD(T) against ωB97M-V": {"on_each_member's_sign": {"agree": 3, "disagree": 0}, "on_each_pair's_order": {"agree": 2, "disagree": 0, "too_close_to_tell": 1}, "mean_difference": 0.05, "mean_absolute_difference_as_percent_of_the_mean_size": 0.4, "mean_absolute_difference_in_changes_between_members_as_percent_of_their_mean_size": 24.4}}}, {"quantity": "the threshold at 0 K of dissociative attachment, with the electron on what remains, in eV", "methods_and_checks": ["A threshold is the least energy that an electron has to bring for the parts at rest, with no barrier or resonance calculated, and a negative one means that the step gives out energy. Single points in PySCF, in a triple-zeta basis with diffuse functions (quadruple zeta for CCSD(T)), on ωB97X-D3(BJ) structures, with a shared spin–orbit shift and, unless the value is vertical, zero-point energy. A member may never have been made. Each ion has the lowest form that any start reached. Other isomers weren't searched for, and may lie lower. Thresholds of attachment aren't checked against measurements."], "members": [{"member": "e⁻ + RuF3 → RuF2⁻ + F", "ωB97M-V": 1.18, "PBE0-D3(BJ)": 1.34, "r²SCAN-D4": 1.61, "B2GP-PLYP-D3(BJ)": 1.11, "CCSD(T)": 1.1}, {"member": "e⁻ + RuF2Cl → RuFCl⁻ + F", "ωB97M-V": 0.99, "PBE0-D3(BJ)": 1.23, "r²SCAN-D4": 1.53, "B2GP-PLYP-D3(BJ)": 1.0, "CCSD(T)": 1.0}, {"member": "e⁻ + RuFCl2 → RuCl2⁻ + F", "note": "In B2GP-PLYP-D3(BJ), RuFCl2 slid away from the electronic state that it started in.", "ωB97M-V": 0.51, "PBE0-D3(BJ)": 0.79, "r²SCAN-D4": 1.23, "B2GP-PLYP-D3(BJ)": 0.56, "CCSD(T)": 0.61}], "agreement": {"margin": 0.05, "all methods": {"on_each_member's_sign": {"agree": 3, "disagree": 0}, "on_each_pair's_order": {"agree": 3, "disagree": 0}}, "PBE0-D3(BJ) against ωB97M-V": {"on_each_member's_sign": {"agree": 3, "disagree": 0}, "on_each_pair's_order": {"agree": 3, "disagree": 0}, "mean_difference": 0.227, "mean_absolute_difference_as_percent_of_the_mean_size": 25.4, "mean_absolute_difference_in_changes_between_members_as_percent_of_their_mean_size": 17.9}, "r²SCAN-D4 against ωB97M-V": {"on_each_member's_sign": {"agree": 3, "disagree": 0}, "on_each_pair's_order": {"agree": 3, "disagree": 0}, "mean_difference": 0.563, "mean_absolute_difference_as_percent_of_the_mean_size": 63.1, "mean_absolute_difference_in_changes_between_members_as_percent_of_their_mean_size": 43.3}, "B2GP-PLYP-D3(BJ) against ωB97M-V": {"on_each_member's_sign": {"agree": 3, "disagree": 0}, "on_each_pair's_order": {"agree": 3, "disagree": 0}, "mean_difference": -0.00333, "mean_absolute_difference_as_percent_of_the_mean_size": 4.9, "mean_absolute_difference_in_changes_between_members_as_percent_of_their_mean_size": 17.9}, "CCSD(T) against ωB97M-V": {"on_each_member's_sign": {"agree": 3, "disagree": 0}, "on_each_pair's_order": {"agree": 3, "disagree": 0}, "mean_difference": 0.01, "mean_absolute_difference_as_percent_of_the_mean_size": 7.1, "mean_absolute_difference_in_changes_between_members_as_percent_of_their_mean_size": 26.9}}}]}